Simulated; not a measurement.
{"formula": "NaInW2O8", "space_group": "P2/c", "property": "band gap", "method": {"name": "HSE06, without phonons or spin–orbit coupling, but for the values that name the coupling", "program": "dft"}, "notes": ["HSE06's band edges were sought on its k-mesh, at points where the ground state's bands lie at or near their edges, and where its own levels pointed to a narrower gap. So a place that symmetry doesn't fix is usually taken from those bands, and is only rough.", "The change that spin–orbit coupling makes to the gap is from HSE06 made self-consistent with it.", "Coordinates of k are in the reciprocal axes of the conventional cell."], "structure": {"cell": {"a": 10.077, "b": 5.835, "c": 5.037, "beta": 90.96}, "sites": [["Na", "2e", 0, 0.1829, 0.25], ["In", "2f", 0.5, 0.1859, 0.25], ["W", "4g", 0.2545, 0.3213, 0.7529], ["O", "4g", 0.1405, 0.1298, 0.621], ["O", "4g", 0.1652, 0.4063, 0.059], ["O", "4g", 0.3663, 0.3949, 0.4506], ["O", "4g", 0.3823, 0.1237, 0.8959]], "relaxed_in": "r²SCAN", "starting_structure": "a measured one from the Crystallography Open Database"}, "values": {"band_gap_eV": 4.78, "gap_type": "indirect", "valence_top_at": "near k = (0.4, 0, −0.27)", "conduction_bottom_at": "zone-boundary point k = (0, 0.5, 0)", "least_direct_gap_eV": 4.82, "least_direct_gap_at": "near k = (0.4, 0, −0.27)", "band_gap_with_spin_orbit_eV": 4.76, "gap_type_with_spin_orbit": "indirect, but nearly direct", "least_direct_gap_with_spin_orbit_eV": 4.79}, "ground_state": {"method": "r²SCAN", "program": "dft", "energy_above_hull_meV_per_atom": 0, "band_gap_eV": 3.71, "band_gap_with_spin_orbit_eV": 3.69, "magnetic_order": "none"}, "notes_on_the_results": {"on_the_method": {"known_error": "In our tests on 35 oxides of early transition metals to which it gave over 4 eV, HSE06's gap was always wider than the measured one, mostly an edge of absorption, by 1.0 eV on average."}}, "run_times": {"this_property": ["HSE06 single point with band energies, 2 runs (24 atoms, 18 k-points): 29 s (bands at 3 k-points) and 31 s (bands at 11 k-points) on 16 vCPUs (AMD EPYC).", "HSE06+SOC single point with band energies (24 atoms, 18 k-points, bands at 3 k-points): 1.9 min on 32 vCPUs (AMD EPYC).", "Together these used 75 vCPU-minutes."]}}